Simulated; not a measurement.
{"formula": "FeSeS", "space_group": "P2_1/c", "property": "Mössbauer parameters", "of": {"nucleus": "57Fe"}, "method": {"name": "r²SCAN", "program": "dft", "known_error": "In our tests its isomer shifts missed 37 measured ones by 0.07 mm/s on average, and its splittings were typically a quarter off, but far more in FeSi, FeP and FeSe and where d orbitals are nearly degenerate."}, "notes": ["The parameters are for atoms at rest. Velocities are for the γ ray of 14.41 keV. The splitting has the sign of eQVzz, for the excited level's tabulated quadrupole moment Q of +160 mb (Stone, IAEA, INDC(NDS)-0833, 2021).", "The isomer shift is against α-iron, at room temperature, from the density at the nucleus by a straight line that is fitted to the measured shifts of 37 sites.", "Where the asymmetry is near 1, the signs and Vzz's axis say little."], "structure": {"cell": {"a": 5.785, "b": 5.581, "c": 5.777, "beta": 105.93}, "sites": [["Fe", "4e", 0.2378, 0.0094, 0.2445], ["Se", "4e", 0.3505, 0.627, 0.148], ["S", "4e", 0.1416, 0.1267, 0.856]], "relaxed_in": "r²SCAN", "starting_structure": "a calculated one from the Alexandria database"}, "values": {"sites": {"Fe": {"isomer_shift_mm_per_s": 0.32, "quadrupole_splitting_mm_per_s": -0.49, "Vzz_1e21_V_per_m2": -2.64, "asymmetry": 0.84, "Vzz_axis": "at 41° to its shortest bond (to S)"}}}, "ground_state": {"method": "r²SCAN", "program": "dft", "energy_above_hull_meV_per_atom": 27, "magnetic_order": "none"}, "notes_on_the_results": {"notes": ["By Löwdin's projections, Fe's d orbitals hold 6.99 electrons, and dxy + dx²−y² − (dxz + dyz)/2 − dz² is −0.06, with z along the axis of Vzz. These counts move charge from anions to cations, so they compare only between sites with like neighbours, and to about 0.03 electron. A positive imbalance makes Vzz more positive, but uneven p orbitals, which aren't counted, often outweigh it.", "The remaining notes are on the crystal's structure and ground state.", "At its size, the gap in r²SCAN is typically 20 to 40% too narrow, by our tests, and can be under half the real one."]}, "run_times": {"this_property": ["r²SCAN single point with electric field gradients (12 atoms, 240 k-points): 24 s on 4 vCPUs (AMD EPYC).", "r²SCAN single point (12 atoms, 240 k-points): 38 s on 4 vCPUs (AMD EPYC).", "Together these used 4.1 vCPU-minutes."]}}